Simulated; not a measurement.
{"formula": "CaIr2Ga2", "space_group": "I4/mmm", "property": "electric field gradients and quadrupole couplings", "method": {"name": "r²SCAN", "program": "dft", "known_error": "In our tests on 74 crystals, 83 quadrupole couplings of various elements lay typically 10% from the measured ones, and within 25% four times in five, though small ones can be far off."}, "notes": ["Spin–orbit coupling is left out, which can move the gradients at and beside Ir. In our tests it moved some heavy elements' by next to nothing, and Bi's in Bi₂Se₃ by over half."], "caution": "Some of these results are doubtful; see the notes after them.", "structure": {"cell": {"a": 4.182, "c": 10.538}, "sites": [["Ca", "2a", 0, 0, 0], ["Ir", "4e", 0, 0, 0.3836], ["Ga", "4d", 0, 0.5, 0.25]], "relaxed_in": "r²SCAN", "starting_structure": "a calculated one from the Open Quantum Materials Database"}, "values": {"sites": null}, "ground_state": {"method": "r²SCAN", "program": "dft", "energy_above_hull_meV_per_atom": 49, "magnetic_order": "none"}, "notes_on_the_results": {"notes": ["The gradients are for atoms at rest. Vzz is the tensor's principal value of largest size, in 10²¹ V/m², and η its asymmetry. C_Q is the size of eQVzz/h, for ¹⁹¹Ir, which has spin 3/2 and Q = +816 mb (Stone, IAEA, INDC(NDS)-0833, 2021). None is given as a value, since a gradient at Ir didn't settle.", "The gradient at Ir didn't settle, since its Vzz of about +0.05 changes by 0.11 on a coarser mesh of k-points.", "Vzz at other sites: Ca +3.41, Ga −1.25.", "At another element's site that isn't called unsure, a coarser mesh of k-points may change the gradient by up to a quarter, or by 0.04 × 10²¹ V/m² where it is small.", "The remaining notes are on the crystal's structure and ground state.", "The crystal lies 49 meV per atom above another structure of this formula, one from OQMD in space group P4/nmm."]}, "run_times": {"this_property": ["r²SCAN single point with electric field gradients, 2 runs (5 atoms, 800 eV cutoff): 40 s (2,025 k-points) and 2.5 min (4,608 k-points) on 4 vCPUs (Intel Xeon)."]}}